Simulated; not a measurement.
{"formula": "NH4Cl", "space_group": "P-43m", "property": "the elastic constants, and the bulk, shear and Young's moduli", "method": {"name": "small strains, starting from the crystal as relaxed in PBE+D3", "program": "our DFT code", "run_in": "PBE+D3", "as_run": ["Our DFT code strained the relaxed crystal, in PBE+D3."], "in_general": "The cell is strained slightly along each independent direction, its atoms are relaxed, and the elastic constants are read from the stresses, in the ground state's own method and magnetic order. The moduli are Hill's means for a dense polycrystal at 0 K. They say how a perfect crystal gives at first, and nothing of when it yields or breaks. Our DFT code, VASP or ABINIT gives the forces and stresses, and our own scripts fit the constants to them. Outside our DFT code they also relax the atoms, and they correct VASP's stress for its cutoff.", "caveats": ["The moduli of chains, molecules or separate atoms can depend strongly on how dispersion forces are treated. In our tests on seven such crystals, rVV10 multiplied r²SCAN's bulk modulus by 1.0 to 2.1, most in a noble gas and least in those with hydrogen bonds.", "At room temperature it is cubic, with its NH₄ ions in two orientations at random. This is the cubic form that it takes when cold, in which they all have the same."]}, "notes": ["Our DFT code strained the relaxed crystal, in PBE+D3.", "The moduli of chains, molecules or separate atoms can depend strongly on how dispersion forces are treated. In our tests on seven such crystals, rVV10 multiplied r²SCAN's bulk modulus by 1.0 to 2.1, most in a noble gas and least in those with hydrogen bonds."], "structure": {"cell": {"a": 3.809}, "sites": [["N", "1a", 0, 0, 0], ["H", "4e", 0.1578, 0.1578, 0.1578], ["Cl", "1b", 0.5, 0.5, 0.5]], "relaxed_in": "PBE+D3", "starting_structure": "a calculated one from the Materials Project"}, "values": {"bulk_modulus_in_GPa": 27, "shear_modulus_in_GPa": 15, "Young's_modulus_in_GPa": 38}, "notes_on_the_results": {"notes": ["Elastic constants in GPa (atoms relaxed under strains of about 1%): C₁₁ = 48.4, C₁₂ = 16.5, C₄₄ = 14.4.", "A polycrystal, by Hill's mean: bulk modulus 27.1 GPa, shear modulus 15.0 GPa, Young's modulus 38.0 GPa, Poisson's ratio 0.27."]}, "run_times": {"this_calculation": ["Our DFT code, PBE+D3 relaxation in a fixed cell for the elastic constants, 2 runs (6 atoms, 500 k-points, 5 steps): 6 s each on 4 vCPUs (AMD EPYC)."]}}